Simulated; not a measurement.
{"title": "AsH₂* + H* → AsH* + H₂(g), at the two atoms of one dimer (Ge–AsH₂ and Ge–H) on otherwise H-covered Ge(001)-2×1", "sort": "elimination from an adsorbed fragment", "process": "epitaxy on Ge from the vapour, or its doping, pretreatment or contamination", "equation": "AsH₂* + H* → AsH* + H₂(g)", "surface": "H-covered Ge(001)-2×1: rows of dimers, eight to a cell. Each dangling bond bears H, except at the reacting site. The site is the two atoms of one dimer (Ge and Ge), of which the first bears AsH₂ and the second H. In the equation, * marks a group on the surface.", "series": [{"series": "elimination from an adsorbed fragment, as the reaction changes (crystal: Ge; face: (001)-2×1; cover of the other sites: H; site: the two atoms of one dimer)", "what_changes": "the reaction", "here": "AsH₂* + H* → AsH* + H₂(g), at the two atoms of one dimer (Ge–AsH₂ and Ge–H)"}, {"series": "elimination from an adsorbed fragment, as the crystal changes (reaction: AsH₂* + H* → AsH* + H₂(g); face: (001)-2×1; cover of the other sites: H; site: the two atoms of one dimer)", "what_changes": "the crystal", "here": "Ge, at the two atoms of one dimer (Ge–AsH₂ and Ge–H)"}, {"series": "elimination from an adsorbed fragment, as the face changes (reaction: AsH₂* + H* → AsH* + H₂(g); crystal: Ge; cover of the other sites: H)", "what_changes": "the face", "here": "(001)-2×1, at the two atoms of one dimer (Ge–AsH₂ and Ge–H)"}, {"series": "elimination from an adsorbed fragment, as the site changes (reaction: AsH₂* + H* → AsH* + H₂(g); crystal: Ge; face: (001)-2×1; cover of the other sites: H)", "what_changes": "the site", "here": "at the two atoms of one dimer (Ge–AsH₂ and Ge–H)"}], "method": {"slab": "The slab has 7 atomic layers, and was built at the bulk's r²SCAN+rVV10 lattice constants. Its lowest two layers are held, as is the underside's ending of H. The top's reconstruction and cover were chosen, and weren't tested against others. For this record DFT relaxed all but the 64 held atoms of the slab's 162 (Ge₁₁₂AsH₄₉), in a periodic cell of 16.00 by 16.00 Å at 90° (2.56 nm²) that is 25 Å high.", "dft": "Plane-wave PAW DFT in our DFT code, with a cutoff of 510 eV (around which the plane waves fade out), the single k-point (0.25, 0.25), Gaussian smearing of 0.02 eV and a dipole correction. Each gas is one molecule in a box, at the same cutoff. Structures were converged on r²SCAN+rVV10's own forces, to 0.03 eV/Å unless a doubt says otherwise, by our optimiser, in which a learned potential only chooses the next point. Each energy is then a single point with a search for lower electronic states, magnetic ones included. The values in HSE06-D3(BJ), rev-vdW-DF2 and RPBE are such single points on r²SCAN+rVV10's structures, and not those methods' own minima or saddles. RPBE has no dispersion term, so can put a state that dispersion binds, as it does a large adsorbed molecule, far too high.", "search": "Paths were searched with the potential PET-MAD (PET-MAD-S 1.6, learned from r²SCAN without spin), with D3(BJ) added. From 4 choices of reacting atoms it relaxed 96 poses with the bonds half made, tried to climb from 5 of them to saddles, and drove the bonds from 10 other starts, and found 11 paths, repeats included. The choices were of these sorts: the group's H leaves with the other site's H; the group's H leaves with the other site's H, and its As atom bonds to that site. 2 of the lowest paths were then tried in DFT. The record gives one that runs downhill from the gas if there is one, and otherwise the lowest, preferring those without side reactions. Each saddle has a negative curvature in DFT, and was followed down on both sides. A lower path, or another reaction altogether, may exist.", "zero_point_terms": "They are harmonic, from the vibrations of 8 atoms at and around the reacting bonds, with all the others held. Each is for r²SCAN+rVV10's own states, and needn't suit a method whose value is between others.", "warnings": "The optimiser's points go through the program's interface for dynamics, which can warn of a trajectory's energy whenever the search jumps to an unrelated structure. A real change of electronic state at a given structure shows against its single point, and is then listed as a doubt."}, "known_errors": ["This sort of step hasn't been checked against measurements. Where 17 of our saddles' energies from the gas were set against experiments, mostly for small molecules on silicon and metals, r²SCAN+rVV10 was off by 0.38 eV on average (70% of their mean size), and too low in 16. On the same structures the error was 0.30 eV (55%) in rev-vdW-DF2, 0.28 eV (51%) in RPBE.", "In 94 random steps of this kind, a second search with two to four times the tries found a path more than 0.1 eV lower, or one with no barrier, in 6, where barriers averaged 1.0 eV. Six slower ones hadn't ended, and neither search can find a mechanism that wasn't among its routes.", "On our structures, mostly of non-metals, VASP's single points repeated 133 of r²SCAN+rVV10's barriers to 0.008 eV on average (1% of their mean size), and 159 reaction energies to 0.012 eV (1%). A finer k-mesh moved such values by under 0.01 eV on average (under 1%), and by 0.17 eV at most.", "Energies are electronic ones, extrapolated to no smearing, with no zero-point, thermal or entropy terms and no spin–orbit coupling. They hold for this slab and coverage, and the slab's size wasn't varied for this case."], "doubts": ["Some of these results are doubtful; see the notes after them."], "reacting_bonds": {"site_and_mechanism": "the group's H leaves with the other site's H", "bonds_to_form": ["H162–H159"], "bonds_to_break": ["As160–H162", "Ge12–H159"]}, "outcome": "One saddle was found on the path.", "values": [{"quantity": "barrier", "definition": "The energy of the saddle less that of the surface before the step.", "eV": {"r²SCAN+rVV10": 1.74, "HSE06-D3(BJ)": 1.8, "rev-vdW-DF2": 1.46, "RPBE": 1.51}, "agreement": "The slab's 3 methods with dispersion span 0.34 eV, or 20% of r²SCAN+rVV10's value.", "zero_point_term_to_add_eV": {"r²SCAN+rVV10": -0.09}}, {"quantity": "reverse barrier", "definition": "The energy of the saddle less that of the path's end.", "eV": {"r²SCAN+rVV10": 0.05, "HSE06-D3(BJ)": 0.06, "rev-vdW-DF2": -0.06, "RPBE": 0.06}, "agreement": "The slab's 3 methods with dispersion disagree on the sign, and span 0.12 eV.", "zero_point_term_to_add_eV": {"r²SCAN+rVV10": 0.05}}, {"quantity": "largest rise", "definition": "Each method's own largest rise from one state to a later one, between the reactants and the products, among the states that it calculated. In r²SCAN+rVV10 it's from the surface before the step to the saddle.", "eV": {"r²SCAN+rVV10": 1.74, "HSE06-D3(BJ)": 1.8, "rev-vdW-DF2": 1.56, "RPBE": 1.51}, "agreement": "The slab's 3 methods with dispersion span 0.24 eV, or 14% of r²SCAN+rVV10's value.", "zero_point_term_to_add_eV": {"r²SCAN+rVV10": -0.09}}, {"quantity": "reaction energy", "definition": "The energy of the products apart less that of the surface before the step. It's negative where the step releases energy. The surface after was relaxed from this path's end, and may not be in its lowest form.", "eV": {"r²SCAN+rVV10": 1.71, "HSE06-D3(BJ)": 1.79, "rev-vdW-DF2": 1.56, "RPBE": 1.43}, "agreement": "The slab's 3 methods with dispersion agree on the sign, and span 0.23 eV, or 13% of r²SCAN+rVV10's value. RPBE, without dispersion, has the same sign as r²SCAN+rVV10.", "zero_point_term_to_add_eV": {"r²SCAN+rVV10": -0.16}}, {"quantity": "reaction energy to the lowest product found", "definition": "The same equation's energy, to the lowest product of a separate search over sites and conformers, which a learned potential proposed and DFT relaxed. No path to that product was calculated. This case's series take this value. Its route or site, before it relaxed: the group's H leaves with the other site's H, and its As atom bonds to that site. In it Ge12 is bonded to Ge28, Ge24, As160 and Ge11; As160 is bonded to H161, Ge11 and Ge12.", "eV": {"r²SCAN+rVV10": 0.82, "HSE06-D3(BJ)": 0.9, "rev-vdW-DF2": 0.69, "RPBE": 0.66}, "agreement": "The slab's 3 methods with dispersion agree on the sign, and span 0.21 eV, or 26% of r²SCAN+rVV10's value. RPBE, without dispersion, has the same sign as r²SCAN+rVV10."}, {"quantity": "reaction energy before anything leaves", "definition": "The energy of the path's end less that of the surface before the step.", "eV": {"r²SCAN+rVV10": 1.68, "HSE06-D3(BJ)": 1.74, "rev-vdW-DF2": 1.51, "RPBE": 1.45}, "agreement": "The slab's 3 methods with dispersion agree on the sign, and span 0.23 eV, or 14% of r²SCAN+rVV10's value. RPBE, without dispersion, has the same sign as r²SCAN+rVV10.", "zero_point_term_to_add_eV": {"r²SCAN+rVV10": -0.14}}, {"quantity": "desorption energy of what leaves", "definition": "The energy of the products apart less that of the path's end. It includes the surface's relaxation afterwards, and no barrier to it was searched for.", "eV": {"r²SCAN+rVV10": 0.03, "HSE06-D3(BJ)": 0.05, "rev-vdW-DF2": 0.05, "RPBE": -0.02}, "agreement": "The slab's 3 methods with dispersion agree on the sign, and span 0.02 eV.", "zero_point_term_to_add_eV": {"r²SCAN+rVV10": -0.02}}], "rate_constants": {"about": "log₁₀ of rates in s⁻¹ over one saddle at one site, by harmonic transition-state theory. Each takes its method's energies, and r²SCAN+rVV10's quantum vibrations of the atoms that the zero-point terms cover, with those under 50 cm⁻¹ raised to that. The spread is that of the methods with dispersion. It isn't the whole error, since tunnelling, other paths, anharmonic motion and the other atoms' entropy are left out. None is given where a barrier is too low for the theory, or from a molecule that the method binds by under 3kT. They haven't been checked against measurements, and aren't rates of growth or etching.", "tables": [{"of": "From the surface before the step over the saddle.", "rates": [{"celsius": 300, "log10_per_second": {"r²SCAN+rVV10": -0.9, "HSE06-D3(BJ)": -1.5, "rev-vdW-DF2": 1.5, "RPBE": 1.1}, "spread_in_decades": 3.0}, {"celsius": 400, "log10_per_second": {"r²SCAN+rVV10": 1.3, "HSE06-D3(BJ)": 0.9, "rev-vdW-DF2": 3.4, "RPBE": 3.1}, "spread_in_decades": 2.5}, {"celsius": 500, "log10_per_second": {"r²SCAN+rVV10": 3.0, "HSE06-D3(BJ)": 2.6, "rev-vdW-DF2": 4.8, "RPBE": 4.5}, "spread_in_decades": 2.2}]}]}, "notes": ["In rev-vdW-DF2 the atoms' moments differ much from r²SCAN+rVV10's in the saddle."], "states": {"about": "All of these are r²SCAN+rVV10's, unless a key names another method. An atom's number is its place in the cell, and a bonded neighbour is any atom within about 1.3 times the sum of the covalent radii, which at a saddle can be a mere contact. Energies count from the surface before the step, with any arriving gas far away. An imaginary wavenumber is from DFT's curvature along a direction that the optimiser's model gave, so its size is a lower limit. Stiff vibrations are the harmonic ones above 1300 cm⁻¹, of the atoms around the reacting bonds alone. Bader's charges are left out where their basins were doubtful, and on a slab with covalent bonds between like atoms, where their signs can mislead. Löwdin's are on another scale, and are too positive by the electrons that their orbitals miss, as their mean shows. Atoms' moments are Hirshfeld's. A slab's gap and edges are those of the whole thin slab at its k-points, surface states and underside included, so they aren't the material's own. Those points omit Γ, so they can overstate even the slab's gap, and serve only to compare states. Where a molecule has no bound empty level, its LUMO is a state of its box. The dipole is the whole cell's, and is positive where its positive end is on top.", "in_order": [{"state": "the surface before the step", "is": "a minimum", "energy_eV": 0.0, "lengths_Å": {"H162–H159": 3.44, "As160–H162": 1.52, "Ge12–H159": 1.54}, "stiff_vibrations_per_cm": [2047, 2161, 2174], "bonded_neighbours_Å": {"Ge12": "H159 1.54, Ge24 2.45, Ge28 2.45, Ge11 2.50", "H159": "Ge12 1.54", "As160": "H162 1.52, H161 1.52, Ge11 2.44", "H162": "As160 1.52"}, "loewdin_charges_e": {"Ge12": 0.09, "H159": -0.02, "As160": 0.04, "H162": 0.03, "mean of all atoms": 0.03}, "gap_eV": {"r²SCAN+rVV10": 1.78, "HSE06-D3(BJ)": 2.17}, "band_edges_from_the_vacuum_eV": {"r²SCAN+rVV10": {"highest_filled": -5.1, "lowest_empty": -3.33}, "HSE06-D3(BJ)": {"highest_filled": -5.28, "lowest_empty": -3.11}}, "dipole_e_Å": 0.21}, {"state": "the path's start", "is": "a minimum", "energy_eV": 0.0, "lengths_Å": {"H162–H159": 3.51, "As160–H162": 1.52, "Ge12–H159": 1.54}}, {"state": "the saddle", "is": "a saddle", "energy_eV": 1.74, "lengths_Å": {"H162–H159": 0.78, "As160–H162": 2.44, "Ge12–H159": 2.44}, "angles_deg": {"As160–H162–H159": 139, "Ge12–H159–H162": 128}, "imaginary_wavenumber_per_cm": 248, "stiff_vibrations_per_cm": [2140, 3637], "bonded_neighbours_Å": {"Ge12": "Ge24 2.47, Ge28 2.47, Ge11 2.57", "H159": "H162 0.78", "As160": "H161 1.53, Ge11 2.38", "H162": "H159 0.78"}, "loewdin_charges_e": {"Ge12": 0.06, "H159": 0.02, "As160": -0.01, "H162": 0.03, "mean of all atoms": 0.03}, "moments_muB": {"cell": 0.0, "As160": -0.59, "Ge12": 0.33}, "gap_eV": {"r²SCAN+rVV10": 0.93, "HSE06-D3(BJ)": 1.24}, "dipole_e_Å": 0.12}, {"state": "the path's end", "is": "a minimum", "energy_eV": 1.68, "lengths_Å": {"H162–H159": 0.74, "As160–H162": 3.3, "Ge12–H159": 3.28}, "stiff_vibrations_per_cm": [2139, 4373], "bonded_neighbours_Å": {"Ge12": "Ge24 2.46, Ge28 2.47, Ge11 2.56", "H159": "H162 0.74", "As160": "H161 1.53, Ge11 2.40", "H162": "H159 0.74"}, "loewdin_charges_e": {"Ge12": 0.03, "H159": 0.03, "As160": 0.01, "H162": 0.04, "mean of all atoms": 0.03}, "moments_muB": {"cell": 0.0, "As160": -0.77, "Ge12": 0.47}, "gap_eV": {"r²SCAN+rVV10": 0.87, "HSE06-D3(BJ)": 1.19}, "dipole_e_Å": 0.14}, {"state": "the surface after the step", "is": "a minimum", "stiff_vibrations_per_cm": [2139], "bonded_neighbours_Å": {"Ge12": "Ge24 2.46, Ge28 2.47, Ge11 2.55", "As160": "H161 1.53, Ge11 2.40"}, "loewdin_charges_e": {"Ge12": 0.03, "As160": 0.01, "mean of all atoms": 0.03}, "moments_muB": {"cell": 0.0, "As160": -0.8, "Ge12": 0.49}, "gap_eV": {"r²SCAN+rVV10": 0.87, "HSE06-D3(BJ)": 1.19}, "band_edges_from_the_vacuum_eV": {"r²SCAN+rVV10": {"highest_filled": -5.04, "lowest_empty": -4.18}, "HSE06-D3(BJ)": {"highest_filled": -5.19, "lowest_empty": -4.0}}, "dipole_e_Å": 0.13}, {"state": "the leaving gas", "is": "a molecule of H₂", "lengths_Å": {"H162–H159": 0.74}, "stiff_vibrations_per_cm": [4432], "bonded_neighbours_Å": {"H159": "H162 0.74", "H162": "H159 0.74"}, "loewdin_charges_e": {"H159": 0.04, "H162": 0.04, "mean of all atoms": 0.04}, "homo_lumo_gap_eV": {"r²SCAN+rVV10": 10.91, "HSE06-D3(BJ)": 11.49}}]}, "structures": {"about": "Positions in Å of the reacting groups and the atoms that hold them, with the vacuum along +z. The slab is periodic in its plane, so two bonded atoms may be printed a cell apart. The minima and saddles are r²SCAN+rVV10's.", "the path's start": "Ge11 8.74 8.00 15.34; Ge12 11.25 8.00 15.33; Ge24 11.88 6.00 14.07; Ge28 11.89 10.00 14.07; H159 11.76 8.00 16.78; As160 7.73 7.98 17.56; H161 8.65 6.87 18.04; H162 8.68 9.05 18.08", "the saddle": "Ge11 8.63 8.01 15.36; Ge12 11.19 8.00 15.38; Ge24 11.90 6.02 14.09; Ge28 11.89 9.98 14.09; H159 10.74 8.13 17.77; As160 7.69 8.11 17.55; H161 7.87 6.60 17.73; H162 10.06 8.19 18.13", "the path's end": "Ge11 8.69 8.01 15.37; Ge12 11.24 8.00 15.40; Ge24 11.89 6.01 14.09; Ge28 11.89 9.98 14.09; H159 11.02 8.25 18.66; As160 7.50 8.04 17.45; H161 7.89 6.60 17.74; H162 10.38 8.33 19.04"}, "notes_on_the_results": {"doubts": ["On this path the group's As atom doesn't bond to the site that has lost its H. So the path's reaction energy, and any reverse barrier, are those of a form that lies well above the lowest product."]}, "run_times": ["relaxations with the learned potential PET-MAD and D3(BJ) (162 atoms): 33 s on 8 vCPUs (AMD EPYC).", "search for the step's paths with the learned potential PET-MAD and D3(BJ) (162 atoms): 3,570 s on 16 vCPUs (AMD EPYC).", "r²SCAN+rVV10 relaxation in our DFT code, with the learned potential PET-MAD choosing the steps, 3 runs (160 to 162 atoms): 221 to 515 s each on 16 vCPUs (AMD EPYC, Intel Xeon).", "r²SCAN+rVV10 single point in our DFT code, with a search for lower electronic states, 11 runs (160 to 162 atoms): 377 to 3,179 s each on 16 vCPUs (AMD EPYC, AMD EPYC 9755, Intel Xeon).", "r²SCAN+rVV10 search for saddles and their ends in our DFT code, with the learned potential PET-MAD choosing the steps, 2 runs (162 atoms): 4,316 to 11,088 s each on 16 vCPUs (AMD EPYC, Intel Xeon).", "r²SCAN+rVV10 relaxation of a molecule in our DFT code, with the learned potential PET-MAD choosing the steps (2 atoms): 21 s on 8 vCPUs (Intel Xeon).", "r²SCAN+rVV10 single point of a molecule in our DFT code, with a search for lower electronic states (2 atoms): 28 s on 8 vCPUs (Intel Xeon).", "rev-vdW-DF2 single point of a molecule in our DFT code, with a search for lower electronic states (2 atoms): 8 s on 8 vCPUs (AMD EPYC).", "RPBE single point of a molecule in our DFT code, with a search for lower electronic states (2 atoms): 5 s on 8 vCPUs (AMD EPYC).", "HSE06-D3(BJ) single point of a molecule in our DFT code, with a search for lower electronic states (2 atoms): 8 s on 8 vCPUs (AMD EPYC).", "rev-vdW-DF2 single point in our DFT code, with a search for lower electronic states, 2 runs (160 to 162 atoms): 135 to 192 s each on 16 vCPUs (AMD EPYC).", "RPBE single point in our DFT code, with a search for lower electronic states, 2 runs (160 to 162 atoms): 178 to 388 s each on 16 vCPUs (AMD EPYC, Intel Xeon).", "HSE06-D3(BJ) single point in our DFT code, with a search for lower electronic states, 2 runs (160 to 162 atoms): 37 to 46 s each on one H100.", "rev-vdW-DF2 single points on 3 structures in our DFT code, with a search for lower electronic states (162 atoms): 1,487 s on 16 vCPUs (AMD EPYC).", "RPBE single points on 3 structures in our DFT code, with a search for lower electronic states (162 atoms): 1,926 s on 16 vCPUs (Intel Xeon).", "HSE06-D3(BJ) single points on 3 structures in our DFT code, with a search for lower electronic states (162 atoms): 154 s on one H100.", "r²SCAN+rVV10 force constants by finite differences in our DFT code, 4 runs (160 to 162 atoms): 1,264 to 15,416 s each on 16 vCPUs (AMD EPYC, Intel Xeon).", "r²SCAN+rVV10 force constants by finite differences in our DFT code (2 atoms): 28 s on 8 vCPUs (AMD EPYC 9755).", "search for the lowest product with the learned potential PET-MAD and D3(BJ) (162 atoms): 239 s on 16 vCPUs (AMD EPYC).", "ωB97M-V single point in our DFT code, with a search for lower electronic states (160 atoms): 120 s on one H100."]}